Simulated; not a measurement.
{"formula": "KNpN2", "space_group": "C2/m", "property": "magnetic ground state among collinear orders", "method": {"name": "r²SCAN", "program": "dft", "known_error": "On compounds of Ce, Yb and the actinides in our tests, it told rightly whether a magnet has a net moment or is an antiferromagnet in 29 of 41, and gave moments to 30 of 43 that have no magnetic order."}, "notes": ["The moments are spins alone, and a site's is that within a sphere whose radius is about 0.4 of its atom's shortest bond.", "The values with spin–orbit coupling rest on a further run, with no atom moved and the spins started along c. All the others leave it out. A small change in an actinide's spin doesn't show that the coupling matters little.", "A partly filled 5f shell has several states in r²SCAN, and a calculation can end in one that is up to 0.1 eV per atom above the lowest, with another gap and another ranking of the magnetic orders. An order of the 5f electrons can distort a crystal far more here than it really does: in our tests it strained a cubic one by 3.5%.", "The moments on neptunium are the spins alone, without the orbital moment, which opposes the spin and is usually as large or larger. The real moments on neptunium, and their order, may be quite different, or they may vanish.", "r²SCAN puts the filled 5f levels of neptunium too high and the empty ones too low, so the real gap may be much wider than r²SCAN's.", "With spin–orbit coupling a gap in r²SCAN is usually too narrow, so it needn't be nearer the real one than the gap without."], "caution": "Some of these results are doubtful; see the notes after them.", "structure": {"cell": {"a": 5.885, "b": 3.75, "c": 6.518, "beta": 102.9}, "sites": [["K", "2a", 0, 0, 0], ["Np", "2d", 0, 0.5, 0.5], ["N", "4i", 0.2616, 0, 0.6701]], "relaxed_in": "r²SCAN", "starting_structure": "a calculated one, made by putting other elements into a structure from the Materials Project or the Crystallography Open Database and relaxing it with the learned potential PET-OMat"}, "values": {"magnetic_order": "antiferromagnetic", "kind_of_order_is_decided_in_this_method": false, "net_moment_μB_per_formula_unit": 0.0, "site_moments_μB": {"Np": [1.68, -1.68], "N": [0.07, -0.07]}, "with_spin_orbit": {"sizes_of_spin_moments_μB": {"Np": 1.56}}, "without_it_on_the_same_k_points": {"sizes_of_spin_moments_μB": {"Np": 1.68}}, "list_of_orders_from_another_structure_or_filling": [{"order": "spins opposed in none of the Np–Np pairs at 3.52 Å and half at 6.67 Å (2.0 μB on Np)", "energy_meV_per_magnetic_atom": 0.0}, {"order": "spins opposed in none of the Np–Np pairs at 3.52 Å and all at 6.67 Å (2.0 μB on Np)", "energy_meV_per_magnetic_atom": 0.0}, {"order": "parallel spins (2.0 μB on Np)", "energy_meV_per_magnetic_atom": 0}, {"order": "spins opposed in 1/3 of the Np–Np pairs at 3.52 Å and 5/6 at 6.67 Å", "energy_meV_per_magnetic_atom": 88}, {"order": "the ground state's order (spins opposed in 2/3 of the Np–Np pairs at 3.52 Å and 1/3 at 6.67 Å)", "energy_meV_per_magnetic_atom": 149}]}, "ground_state": {"method": "r²SCAN", "program": "dft", "energy_above_hull_meV_per_atom": 0}, "notes_on_the_results": {"notes": ["The lowest orders lie so close that the rougher and the final runs rank them differently, so the kind of order isn't decided.", "By their coarse meshes of k-points, the list's energies can be several meV off.", "The runs in the list of orders had another structure, spin state or filling of the orbitals than the ground state, so their energies don't measure the coupling of its spins.", "The crystal's relaxation began in space group R-3m with 4 atoms in the primitive cell, and didn't keep that symmetry.", "Spins are opposed in all of the Np–Np pairs at 3.49 Å and in none at 3.75 Å.", "This is the lowest state found from ten collinear starts. The list's distances and energies, per Np, are from rougher runs with fewer k-points, on the structure to which parallel spins first relaxed. With the two compared states relaxed and with the full k-points, this state lies 0.6 meV per Np below parallel spins. The order that is lowest in the list ends 176 meV per Np above this one. It seems to lack the change of structure that this one has. So that difference may be no coupling of the spins, and the pattern of the opposed spins is in doubt. The list leaves out further states, from +89 up. In the list, the states at 0.0, 0 and +88 are metals.", "This order ends lower than in the list, after a relaxation that strains the crystal by up to 6.4% and shifts atoms by up to 0.24 Å.", "Parallel spins gain 175 meV per Np by a distortion that changes the crystal's symmetry, to which an opposed order led, and the comparison allows for that. Much of that gain may come from another filling of the f orbitals, and not from the atoms' moves."]}}